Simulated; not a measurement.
{"formula": "MgNiF6", "space_group": "R-3", "property": "infrared spectrum", "method": {"name": "r²SCAN+U (U = 2.4 eV on Ni), from the harmonic vibrations at Γ and the Born charges", "program": "dft", "known_error": "In our tests of r²SCAN on 200 measured infrared and Raman lines of 41 crystals, half of the frequencies were within 1.6% and nine in ten within 7%, soft ones worst, but no intensity was compared with a measurement."}, "notes": ["By symmetry, the optical modes are 3Ag + 3Eg, seen in Raman spectra alone; and 4Au + 4Eu, seen in infrared spectra alone.", "Only a few kinds of bond are examined in naming a mode's motion, so it may also stretch others.", "The lines are at their harmonic, transverse frequencies. Stability away from Γ wasn't calculated. Intensities are areas, averaged over directions and for a mole of the formula as it's written. A relative one has the largest as 100, and is null where symmetry forbids the line. Brackets give the direction of the field that is absorbed. Only the main shares of the kinetic energy are given.", "The remaining notes are on the crystal's structure and ground state.", "In a compound of low-spin Fe, Co or Ni without moments, the gap in r²SCAN+U can be too wide as well as too narrow."], "values": {"infrared_active_lines": 8, "strongest_line_cm-1": 643, "its_intensity_km_per_mol": 784, "total_intensity_km_per_mol": 2157, "highest_polar_longitudinal_frequency_cm-1": 715, "lines": [{"frequency_cm-1": 151, "symmetry": "Eg", "relative_intensity": null, "raman_active": true, "kinetic_energy": "F 100%", "motion": "turns NiF₆ groups"}, {"frequency_cm-1": 212, "symmetry": "Ag", "relative_intensity": null, "raman_active": true, "kinetic_energy": "F 100%", "motion": "turns NiF₆ groups"}, {"frequency_cm-1": 230, "symmetry": "Eu (⊥ c)", "relative_intensity": 8, "raman_active": false, "kinetic_energy": "F 87%", "motion": "bends NiF₆ groups"}, {"frequency_cm-1": 243, "symmetry": "Au (∥ c)", "relative_intensity": 16, "raman_active": false, "kinetic_energy": "F 60%, Mg 40%"}, {"frequency_cm-1": 301, "symmetry": "Eu (⊥ c)", "relative_intensity": 36, "raman_active": false, "kinetic_energy": "Mg 51%, F 38%"}, {"frequency_cm-1": 318, "symmetry": "Ag", "relative_intensity": null, "raman_active": true, "kinetic_energy": "F 100%", "motion": "bends NiF₆ groups"}, {"frequency_cm-1": 329, "symmetry": "Au (∥ c)", "relative_intensity": 9, "raman_active": false, "kinetic_energy": "F 82%", "motion": "bends NiF₆ groups"}, {"frequency_cm-1": 331, "symmetry": "Eg", "relative_intensity": null, "raman_active": true, "kinetic_energy": "F 100%", "motion": "bends NiF₆ groups"}, {"frequency_cm-1": 394, "symmetry": "Au (∥ c)", "relative_intensity": 24, "raman_active": false, "kinetic_energy": "F 43%, Mg 41%, Ni 16%", "motion": "stretches Mg–F"}, {"frequency_cm-1": 414, "symmetry": "Eu (⊥ c)", "relative_intensity": 31, "raman_active": false, "kinetic_energy": "F 58%, Mg 24%, Ni 18%", "motion": "bends NiF₆ groups"}, {"frequency_cm-1": 554, "symmetry": "Eg", "relative_intensity": null, "raman_active": true, "kinetic_energy": "F 100%", "motion": "stretches Ni–F antisymmetrically"}, {"frequency_cm-1": 619, "symmetry": "Ag", "relative_intensity": null, "raman_active": true, "kinetic_energy": "F 100%", "motion": "stretches Ni–F symmetrically"}, {"frequency_cm-1": 643, "symmetry": "Eu (⊥ c)", "relative_intensity": 100, "raman_active": false, "kinetic_energy": "F 59%, Ni 41%", "motion": "stretches Ni–F antisymmetrically"}, {"frequency_cm-1": 646, "symmetry": "Au (∥ c)", "relative_intensity": 52, "raman_active": false, "kinetic_energy": "F 57%, Ni 43%", "motion": "stretches Ni–F antisymmetrically"}]}, "structure": {"cell": {"a": 4.831, "c": 13.021}, "sites": [["Mg", "3a", 0, 0, 0], ["Ni", "3b", 0, 0, 0.5], ["F", "18f", 0.0193, 0.3086, 0.5789]], "relaxed_in": "r²SCAN+U (U = 2.4 eV on Ni)", "starting_structure": "a calculated one from the Materials Project"}, "ground_state": {"method": "r²SCAN+U", "program": "dft", "energy_above_hull_meV_per_atom": 0, "magnetic_order": "none"}, "notes_on_the_results": {"notes": ["The Born charges, as means over directions and each element's atoms, are 2.56 for Mg, 2.54 for Ni and −0.85 for F. A line's dipole needn't follow from the mean Born charges, since their principal values run from −1.70 to −0.38 for F."]}, "run_times": {"this_property": ["r²SCAN+U DFPT Γ-point phonons, permittivity and Born charges with their ground state (8 atoms, 196 k-points, further k-points of its own for the field's response): 21 s on 16 vCPUs (AMD EPYC)."]}}